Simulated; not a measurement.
{"formula": "MgIn12Bi7", "space_group": "R-3", "property": "plasma frequency and Fermi velocity", "method": {"name": "r²SCAN+rVV10", "program": "The DFT code and BoltzTraP2 26.3.1", "known_error": "In our tests on 28 metals, its plasma frequencies missed the measured ones by 13% in the median and were mostly too high, most of all in the magnets Fe and FeSn, at 1.7 and 2.6 times the measured."}, "notes": ["BoltzTraP2 interpolated the bands from 13159 irreducible k-points. The sums over the Fermi surface are at 300 K, without spin–orbit coupling. The plasma frequency is Drude's, unscreened. All electrons are taken to have one mean free path λ, which isn't calculated. Correlations that make electrons heavier are left out."], "caution": "The crystal's structure or ground state is in some doubt; see the notes after the results.", "values": {"plasma_frequency_eV": 3.88, "rms_fermi_velocity_1e5_m_per_s": 6.49, "resistivity_times_mean_free_path_1e-16_ohm_m2": 22.8, "lowest_plasma_frequency_eV": 3.2, "highest_plasma_frequency_eV": 4.97, "resistivity_times_mean_free_path_along_best_axis_1e-16_ohm_m2": 15.0, "resistivity_times_mean_free_path_along_worst_axis_1e-16_ohm_m2": 30.8}, "structure": {"cell": {"a": 15.448, "c": 8.362}, "sites": [["Mg", "3a", 0, 0, 0], ["In", "18f", 0.035, 0.2592, 0.8019], ["In", "18f", 0.0916, 0.5742, 0.1598], ["Bi", "3b", 0, 0, 0.5], ["Bi", "18f", 0.02, 0.1929, 0.1621]], "relaxed_in": "r²SCAN+rVV10", "starting_structure": "a calculated one from the Alexandria database"}, "ground_state": {"method": "r²SCAN+rVV10", "program": "dft", "energy_above_hull_meV_per_atom": 81, "magnetic_order": "none"}, "notes_on_the_results": {"notes": ["The plasma frequency is 3.20 eV in the ab plane and 4.97 along c, with a root mean square of 3.88. On their own k-mesh, these sums have 0.39 states per eV and atom at the Fermi level.", "The resistivity times λ is 30.8 × 10⁻¹⁶ Ω m² in the ab plane and 15.0 along c, with a harmonic mean of 22.8.", "The remaining notes are on the crystal's structure and ground state.", "Started from a learned potential's guess instead, DFT relaxes the crystal into another form, with space group R-3 and 28.26 Å³ per atom, which is 8 meV per atom lower, and which the energy above the hull doesn't count."]}, "run_times": {"this_property": ["r²SCAN+rVV10 single point with band energies, 26 runs (20 atoms, 80 k-points): from 34 s (bands at 28 k-points) to 8.2 min (bands at 1,049 k-points) on 16 vCPUs, summing to 97 min.", "BoltzTraP2, band interpolation and Boltzmann transport, 5 runs (20 atoms): from 4 s (8 bands, 28 irreducible k-points) to 14 s (10 bands, 1,483 irreducible k-points) on 4 vCPUs (AMD EPYC), summing to 34 s.", "BoltzTraP2, band interpolation and Boltzmann transport, 2 runs (20 atoms, 10 bands): 61 s (4,194 irreducible k-points) and 12 min (13,159 irreducible k-points) on 32 vCPUs (AMD EPYC).", "Together these used 33 vCPU-hours."]}}